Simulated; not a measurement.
{"formula": "Sc5IrPd4", "space_group": "P4/mmm", "property": "magnetic ground state among collinear orders", "method": {"name": "r²SCAN", "program": "dft", "known_error": "On metals with no moment on V to Ni or in an f shell in our tests, it told rightly whether a magnet has a net moment or is an antiferromagnet in 4 of 7, gave moments to 7 of 18 that have no magnetic order, and made weak magnets' moments several times too large. Its competing phases and elements may have used any of our builds. Put on one zero, their energies agreed within 0.13 meV per atom in nine of ten, but about one magnetic run in fifty ended in another state."}, "notes": ["The moments are spins alone, and a site's is that within a sphere whose radius is about 0.4 of its atom's shortest bond.", "The values leave out spin–orbit coupling."], "caution": "Some of these results are doubtful; see the notes after them.", "structure": {"cell": {"a": 3.255, "c": 16.607}, "sites": [["Sc", "1a", 0, 0, 0], ["Sc", "2g", 0, 0, 0.2015], ["Sc", "2g", 0, 0, 0.4038], ["Ir", "1d", 0.5, 0.5, 0.5], ["Pd", "2h", 0.5, 0.5, 0.1012], ["Pd", "2h", 0.5, 0.5, 0.3018]], "relaxed_in": "r²SCAN", "starting_structure": "a calculated one from the Alexandria database"}, "values": {"magnetic_order": "antiferromagnetic", "kind_of_order_is_decided_in_this_method": false, "net_moment_μB_per_formula_unit": 0.0, "site_moments_μB": {"Ir": [0.15, -0.15]}, "list_of_orders": [{"order": "parallel spins", "energy_meV_per_magnetic_atom": 0}, {"order": "the ground state's order (spins opposed in all of the Ir–Ir pairs at 16.53 Å)", "energy_meV_per_magnetic_atom": 0.0}, {"order": "no moments", "energy_meV_per_magnetic_atom": 6.1}]}, "ground_state": {"method": "r²SCAN", "program": "dft", "energy_above_hull_meV_per_atom": 9}, "notes_on_the_results": {"notes": ["By their coarse meshes of k-points, the list's energies can be several meV off.", "The magnetic order is undecided, since the lowest states are too close to rank with confidence. The values are for one of them. Spins are parallel out to 16.28 Å, and opposed in 1/5 of the Ir–Ir pairs at 16.60 Å and in all at 16.92 Å. The spins form alternating (001) layers, 16.6 Å apart. DFT often gives a metal weak moments that the real one lacks, so this one's may not be real.", "This is the lowest state found from seven collinear starts. The list's distances and energies, per Ir, are from rougher runs with fewer k-points, on the structure relaxed from parallel spins. With the two compared states relaxed and with the full k-points, this state lies 0.8 meV per Ir below parallel spins."]}}